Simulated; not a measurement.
{"material": "amorphous SiO₂/largely crystalline HfO₂ with an oxide layer of 75% Ca and 25% W", "family": "dipole layers between amorphous silica and largely crystalline hafnia", "design": {"dopant": "W", "codopant": "Ca", "share": 75}, "added_cations_1e14_per_cm2": {"Ca": 5.44, "W": 1.81}, "method": "Learned potentials made this structure. NEP89 quenched the two films, and PET-MAD relaxed them, and then, with every mass set to 25 u, melted the middle of the stack at 5000 K, held it at 3200 K for 4.5 ps, cooled it to 1400 K in 9 ps and then to 100 K, and relaxed it. r²SCAN at 500 eV (PAW, Γ point, dipole correction) then relaxed it for up to 12 steps, towards 0.12 eV/Å. Atoms tagged 0 stayed where the potentials put them, and those tagged 2 moved as one body. The undoped stacks' and crystalline oxides' values were calculated beforehand in the DFT code, with the same PAW files. A threshold shift is the vacuum step of a blank, which is the same stack with a layer of HfO₂, less this stack's.", "check_against_measurements": "This method missed its check: for six elements, differences between mean shifts were 0.32 V off, where 0.25 was allowed and predicting no change gives 0.44. That supports a large change's direction, and not its size. The other quantities are unchecked. No measured shift was compared for Ca. No measured shift was compared for W.", "limits": "There is no silicon channel, gate metal or fixed charge, and the layer was put at the interface by hand. The potentials have no explicit long-range electrostatics. PET-MAD's energies favour large dipoles more than r²SCAN's do, so it probably exaggerates differences between layers. The slab's free faces can set its gap. The melt's height is fixed by an assumed volume for each oxide, which the added thickness mostly repeats.", "note": "This is one small glass. Its step scatters from glass to glass by 0.6 to 1.2 V, depending on the layer, so only the mean of many is a prediction. A state's shares are as the DFT code divides it among the atoms, and another division would give other shares.", "zero_of_the_shifts": "The blank only adds HfO₂ to HfO₂, which should shift nothing, yet its vacuum step lies 0.26 ± 0.05 V from that of the stack with no layer, for an unknown cause. So the zero of these shifts is unsure by about that much, and those from the blank were mostly more negative than the measured ones.", "threshold_shift_of_all_cells_V": {"mean": -0.67, "standard_error": 0.084, "cells": 128, "mean_from_the_stack_with_no_layer": -0.406}, "r2SCAN": {"vacuum_step_hafnia_less_silica_eV": -0.729, "slab_gap_eV": 2.887, "highest_filled_state_shares": {"O": 0.94, "Si": 0.04, "Hf": 0.02, "W": 0.0, "Ca": 0.01}, "lowest_empty_state_shares": {"O": 0.37, "Si": 0.0, "Hf": 0.06, "W": 0.56, "Ca": 0.01}, "threshold_shift_V": -0.416, "largest_force_left_eV_per_angstrom": 0.076, "dopants": {"Ca": {"effective_coordination_number": 4.6, "oxygen_bond_angstrom": 2.329, "share_of_its_oxygens_on_Si": 0.43, "share_of_its_oxygens_on_Hf": 0.48}, "W": {"effective_coordination_number": 4.63, "oxygen_bond_angstrom": 1.855, "share_of_its_oxygens_on_Si": 0.0, "share_of_its_oxygens_on_Hf": 0.7}}, "Si_O_Si_bridges": 43, "oxygens_on_one_Si": 10, "O_O_bonds": 0}, "structure_from_the_learned_potentials": {"cell_angstrom": [10.5, 10.5, 29.0], "elements": "O O O O O O O O O Si O O Si Si O Si Si Si O O O O O O O Si O O O O O Si O O O O O O O O O O Si Si Si O Si O O O Si O O O Si Si O O Si Si Si O Si O Si Si O O Si O Si Si O Hf O O Hf Hf Hf O O Hf Hf O O O O Hf O O O O Hf Hf Hf Hf Hf O O O O Hf Hf O O O Hf O Hf O O O Hf Hf O O Hf O O Hf O Hf O O O Hf Hf O O O O O O Hf O O O O O O O O O O W O Ca W O O O O O Ca O O O O O Ca O Ca Ca Ca", "tags": "01101110110101000101001000100111001000011100110111111101000100000100111121112212122111121122111111222112222212221121222222121221111122122212111111111111111111111111", "positions_angstrom": [[2.528, 2.356, 7.718], [2.962, 8.276, 10.871], [7.842, 9.025, 13.169], [9.384, 2.866, 5.445], [2.68, 5.671, 10.441], [8.898, 5.13, 14.773], [6.973, 6.778, 15.027], [5.701, 1.542, 8.103], [0.603, 4.862, 11.821], [2.15, 7.181, 9.971], [9.777, 0.232, 5.715], [0.61, 7.194, 10.5], [1.121, 2.605, 8.492], [0.027, 0.946, 11.053], [4.651, 5.591, 5.175], [5.046, 5.304, 8.329], [5.757, 1.38, 6.49], [8.648, 9.546, 9.551], [10.267, 6.33, 7.53], [9.121, 1.744, 11.359], [6.161, 8.542, 7.833], [0.676, 4.146, 8.335], [5.264, 8.812, 12.486], [8.3, 8.687, 6.163], [2.06, 7.514, 8.316], [2.782, 2.344, 6.099], [4.466, 1.842, 10.301], [6.246, 7.569, 5.39], [6.214, 5.723, 7.298], [9.87, 9.882, 10.582], [0.867, 1.799, 9.909], [10.136, 5.999, 11.091], [2.756, 3.814, 5.411], [6.211, 10.37, 6.016], [6.932, 2.592, 10.348], [10.495, 1.789, 7.65], [9.468, 9.701, 8.169], [2.093, 6.323, 6.006], [4.251, 1.66, 5.877], [5.147, 9.24, 10.03], [2.56, 3.062, 11.339], [7.659, 8.197, 9.854], [6.706, 8.83, 6.336], [8.045, 3.649, 6.031], [4.162, 9.31, 11.326], [6.233, 4.736, 13.746], [3.29, 5.213, 5.994], [5.813, 10.201, 14.6], [0.744, 0.495, 12.361], [5.27, 6.632, 9.396], [3.687, 1.874, 11.709], [5.35, 4.029, 9.188], [7.61, 0.251, 9.757], [9.241, 6.718, 12.172], [1.117, 7.121, 7.045], [7.612, 1.302, 11.008], [1.428, 1.684, 5.45], [7.371, 4.934, 5.203], [9.78, 4.975, 8.297], [2.23, 4.614, 11.649], [6.162, 5.963, 5.692], [6.855, 2.518, 6.055], [9.676, 9.382, 6.598], [8.59, 4.231, 7.471], [10.389, 1.69, 6.019], [6.051, 8.097, 9.332], [3.717, 4.89, 7.524], [0.492, 8.458, 6.353], [6.469, 9.881, 13.195], [9.345, 5.319, 9.823], [5.618, 2.473, 9.423], [7.294, 5.154, 14.962], [3.526, 9.082, 23.825], [5.321, 1.6, 19.572], [10.482, 0.306, 20.166], [1.804, 0.169, 18.276], [1.777, 2.682, 23.395], [1.778, 7.931, 23.392], [0.036, 4.289, 18.175], [7.029, 6.642, 23.761], [8.788, 3.094, 18.124], [3.526, 5.267, 22.294], [5.277, 7.93, 23.393], [1.867, 5.382, 18.287], [6.83, 4.347, 16.261], [8.706, 0.225, 18.261], [3.808, 5.516, 15.724], [0.031, 0.017, 22.294], [7.052, 5.577, 19.968], [3.438, 2.656, 18.958], [0.025, 3.832, 23.818], [5.276, 9.397, 22.005], [1.925, 1.565, 19.692], [6.951, 4.072, 18.246], [3.336, 4.292, 17.278], [0.077, 9.477, 18.615], [4.347, 4.125, 14.262], [5.049, 5.001, 18.281], [0.028, 6.643, 23.761], [3.529, 1.392, 23.767], [1.778, 4.146, 22.003], [5.091, 6.587, 19.608], [3.494, 9.268, 18.509], [8.78, 9.401, 22.001], [1.78, 1.42, 21.813], [8.781, 6.672, 21.807], [8.777, 2.68, 23.388], [0.028, 9.084, 23.819], [8.794, 1.771, 19.671], [7.024, 3.831, 23.814], [5.274, 1.418, 21.807], [7.028, 1.391, 23.758], [8.838, 6.78, 19.676], [1.795, 6.767, 19.736], [5.277, 6.669, 21.809], [5.346, 10.376, 18.275], [5.276, 2.681, 23.388], [8.777, 4.149, 22.0], [8.783, 1.421, 21.805], [0.027, 5.266, 22.293], [1.78, 6.668, 21.809], [7.028, 0.014, 22.292], [1.474, 8.646, 14.109], [3.527, 3.834, 23.82], [3.425, 8.046, 20.054], [7.026, 5.266, 22.292], [3.527, 0.016, 22.298], [10.46, 5.475, 20.102], [8.851, 8.305, 18.252], [6.91, 9.049, 16.814], [3.481, 5.544, 20.266], [3.604, 0.289, 20.154], [1.78, 9.395, 22.001], [8.779, 7.933, 23.389], [7.018, 2.808, 20.003], [3.527, 6.641, 23.764], [0.028, 1.392, 23.764], [5.275, 4.147, 21.998], [3.904, 2.944, 15.82], [7.028, 9.082, 23.818], [8.967, 5.687, 17.946], [0.298, 2.765, 19.524], [1.145, 3.771, 16.602], [1.678, 8.144, 18.09], [7.219, 9.508, 18.483], [0.057, 8.016, 20.013], [5.111, 7.806, 15.771], [1.482, 8.424, 15.841], [0.043, 9.364, 16.386], [3.515, 0.217, 11.808], [2.818, 4.926, 13.139], [7.032, 0.285, 20.075], [3.18, 9.096, 16.256], [10.202, 8.991, 12.652], [4.337, 2.463, 13.053], [4.741, 7.719, 17.97], [5.913, 2.374, 17.827], [0.78, 6.761, 15.849], [6.874, 8.136, 19.643], [5.147, 1.096, 16.109], [6.723, 0.692, 12.222], [7.135, 6.985, 12.638], [8.873, 7.287, 16.166], [0.596, 4.816, 14.631]]}, "structure_after_r2SCAN": {"cell_angstrom": [10.5, 10.5, 29.0], "elements": "O O O O O O O O O Si O O Si Si O Si Si Si O O O O O O O Si O O O O O Si O O O O O O O O O O Si Si Si O Si O O O Si O O O Si Si O O Si Si Si O Si O Si Si O O Si O Si Si O Hf O O Hf Hf Hf O O Hf Hf O O O O Hf O O O O Hf Hf Hf Hf Hf O O O O Hf Hf O O O Hf O Hf O O O Hf Hf O O Hf O O Hf O Hf O O O Hf Hf O O O O O O Hf O O O O O O O O O O W O Ca W O O O O O Ca O O O O O Ca O Ca Ca Ca", "tags": "01101110110101000101001000100111001000011100110111111101000100000100111121112212122111121122111111222112222212221121222222121221111122122212111111111111111111111111", "positions_angstrom": [[2.528, 2.356, 7.718], [2.974, 8.21, 10.848], [7.815, 8.916, 13.124], [9.384, 2.866, 5.445], [2.698, 5.612, 10.333], [8.747, 4.897, 14.619], [6.844, 6.615, 14.786], [5.701, 1.542, 8.103], [0.655, 4.812, 11.76], [2.157, 7.137, 9.946], [9.777, 0.232, 5.715], [0.623, 7.146, 10.474], [1.121, 2.605, 8.492], [0.029, 0.946, 11.054], [4.651, 5.591, 5.175], [5.046, 5.304, 8.329], [5.757, 1.38, 6.49], [8.655, 9.544, 9.552], [10.267, 6.33, 7.53], [9.122, 1.738, 11.357], [6.161, 8.542, 7.833], [0.676, 4.146, 8.335], [5.279, 8.72, 12.383], [8.3, 8.687, 6.163], [2.06, 7.514, 8.316], [2.782, 2.344, 6.099], [4.497, 1.808, 10.315], [6.246, 7.569, 5.39], [6.214, 5.723, 7.298], [9.872, 9.88, 10.591], [0.861, 1.788, 9.899], [10.162, 5.964, 11.086], [2.756, 3.814, 5.411], [6.211, 10.37, 6.016], [6.942, 2.589, 10.343], [10.495, 1.789, 7.65], [9.468, 9.701, 8.169], [2.093, 6.323, 6.006], [4.251, 1.66, 5.877], [5.116, 9.256, 9.969], [2.576, 3.003, 11.306], [7.65, 8.207, 9.865], [6.706, 8.83, 6.336], [8.045, 3.649, 6.031], [4.151, 9.264, 11.281], [6.197, 4.715, 13.306], [3.29, 5.213, 5.994], [5.724, 10.129, 14.465], [0.743, 0.526, 12.374], [5.279, 6.632, 9.396], [3.694, 1.817, 11.714], [5.348, 4.023, 9.182], [7.635, 0.265, 9.714], [9.27, 6.662, 12.183], [1.117, 7.121, 7.045], [7.619, 1.291, 10.985], [1.428, 1.684, 5.45], [7.371, 4.934, 5.203], [9.78, 4.975, 8.297], [2.29, 4.573, 11.567], [6.162, 5.963, 5.692], [6.855, 2.518, 6.055], [9.676, 9.382, 6.598], [8.59, 4.231, 7.471], [10.389, 1.69, 6.019], [6.043, 8.104, 9.327], [3.717, 4.89, 7.524], [0.492, 8.458, 6.353], [6.462, 9.793, 13.118], [9.34, 5.3, 9.823], [5.622, 2.467, 9.428], [7.148, 4.995, 14.635], [3.284, 8.97, 23.476], [5.102, 1.477, 19.225], [10.237, 0.182, 19.804], [1.578, 0.043, 17.938], [1.535, 2.569, 23.045], [1.536, 7.818, 23.043], [-0.248, 4.143, 17.858], [6.787, 6.529, 23.412], [8.54, 2.908, 17.746], [3.284, 5.154, 21.945], [5.035, 7.817, 23.044], [1.562, 5.279, 17.959], [6.385, 4.118, 15.767], [8.463, 0.068, 17.896], [3.687, 5.487, 15.567], [-0.212, -0.096, 21.944], [6.825, 5.454, 19.655], [3.184, 2.558, 18.628], [-0.217, 3.72, 23.469], [5.034, 9.284, 21.656], [1.677, 1.447, 19.344], [6.723, 3.918, 17.862], [3.09, 4.203, 17.073], [-0.146, 9.343, 18.266], [4.385, 4.116, 14.201], [4.876, 4.853, 17.988], [-0.214, 6.53, 23.412], [3.286, 1.28, 23.418], [1.536, 4.033, 21.654], [4.883, 6.443, 19.298], [3.293, 9.141, 18.201], [8.537, 9.288, 21.652], [1.537, 1.307, 21.464], [8.538, 6.559, 21.458], [8.535, 2.567, 23.038], [-0.214, 8.972, 23.469], [8.548, 1.622, 19.319], [6.782, 3.718, 23.465], [5.032, 1.305, 21.458], [6.786, 1.278, 23.409], [8.582, 6.647, 19.333], [1.554, 6.659, 19.399], [5.035, 6.556, 21.46], [5.15, 10.235, 17.934], [5.033, 2.568, 23.039], [8.534, 4.037, 21.65], [8.541, 1.308, 21.456], [-0.216, 5.153, 21.943], [1.538, 6.555, 21.46], [6.785, -0.098, 21.943], [1.505, 8.455, 13.832], [3.285, 3.721, 23.471], [3.18, 7.928, 19.737], [6.784, 5.154, 21.943], [3.285, -0.097, 21.949], [10.197, 5.355, 19.753], [8.659, 8.158, 17.912], [6.716, 8.815, 16.496], [3.238, 5.409, 19.899], [3.376, 0.185, 19.797], [1.538, 9.282, 21.652], [8.536, 7.82, 23.04], [6.775, 2.709, 19.629], [3.285, 6.528, 23.415], [-0.215, 1.279, 23.415], [5.033, 4.035, 21.649], [3.602, 2.917, 15.617], [6.786, 8.97, 23.469], [8.628, 5.508, 17.607], [0.036, 2.637, 19.208], [0.89, 3.596, 16.345], [1.474, 8.013, 17.735], [6.985, 9.363, 18.131], [-0.155, 7.905, 19.672], [4.948, 7.675, 15.489], [1.361, 8.236, 15.564], [-0.121, 9.184, 15.977], [3.502, 0.159, 11.776], [2.945, 4.93, 12.992], [6.812, 0.178, 19.733], [3.042, 8.989, 15.996], [10.127, 9.009, 12.683], [4.323, 2.356, 13.082], [4.565, 7.593, 17.695], [5.669, 2.219, 17.467], [0.638, 6.582, 15.518], [6.695, 8.012, 19.332], [4.707, 1.0, 15.756], [6.745, 0.614, 12.167], [7.08, 6.875, 12.42], [8.726, 7.157, 15.838], [0.423, 4.56, 14.371]]}, "run_times": ["melt and quench of 2 cells with the learned potential PET-MAD, 64 runs (164 atoms): 2,000 to 4,723 s each on 4 vCPUs (AMD EPYC, Intel Xeon).", "r²SCAN relaxation, 128 runs (164 atoms): 108 to 701 s each on 16 vCPUs (AMD EPYC, Intel Xeon).", "HSE06 single point, 4 runs (164 atoms): 412 to 460 s each on 16 vCPUs (AMD EPYC)."]}